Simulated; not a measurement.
{"material": "amorphous SiO₂/largely crystalline HfO₂ with an oxide layer of 50% Mg and 50% Nb", "family": "dipole layers between amorphous silica and largely crystalline hafnia", "design": {"dopant": "Nb", "codopant": "Mg", "share": 50}, "added_cations_1e14_per_cm2": {"Mg": 3.63, "Nb": 3.63}, "method": "Learned potentials made this structure. NEP89 quenched the two films, and PET-MAD relaxed them, and then, with every mass set to 25 u, melted the middle of the stack at 5000 K, held it at 3200 K for 4.5 ps, cooled it to 1400 K in 9 ps and then to 100 K, and relaxed it. r²SCAN at 500 eV (PAW, Γ point, dipole correction) then relaxed it for up to 12 steps, towards 0.12 eV/Å. Atoms tagged 0 stayed where the potentials put them, and those tagged 2 moved as one body. The undoped stacks' and crystalline oxides' values were calculated beforehand in the DFT code, with the same PAW files. A threshold shift is the vacuum step of a blank, which is the same stack with a layer of HfO₂, less this stack's.", "check_against_measurements": "This method missed its check: for six elements, differences between mean shifts were 0.32 V off, where 0.25 was allowed and predicting no change gives 0.44. That supports a large change's direction, and not its size. The other quantities are unchecked. No measured shift was compared for Nb.", "limits": "There is no silicon channel, gate metal or fixed charge, and the layer was put at the interface by hand. The potentials have no explicit long-range electrostatics. PET-MAD's energies favour large dipoles more than r²SCAN's do, so it probably exaggerates differences between layers. The slab's free faces can set its gap. The melt's height is fixed by an assumed volume for each oxide, which the added thickness mostly repeats.", "note": "This is one small glass. Its step scatters from glass to glass by 0.6 to 1.2 V, depending on the layer, so only the mean of many is a prediction. A state's shares are as the DFT code divides it among the atoms, and another division would give other shares.", "zero_of_the_shifts": "The blank only adds HfO₂ to HfO₂, which should shift nothing, yet its vacuum step lies 0.26 ± 0.05 V from that of the stack with no layer, for an unknown cause. So the zero of these shifts is unsure by about that much, and those from the blank were mostly more negative than the measured ones. This layer's mean shift is negative from the blank and positive from the stack with no layer, so the calculation doesn't show which way it moves a threshold.", "threshold_shift_of_all_cells_V": {"mean": -0.062, "standard_error": 0.082, "cells": 128, "mean_from_the_stack_with_no_layer": 0.203}, "r2SCAN": {"vacuum_step_hafnia_less_silica_eV": -1.779, "slab_gap_eV": 3.083, "highest_filled_state_shares": {"Si": 0.04, "O": 0.94, "Hf": 0.0, "Mg": 0.01, "Nb": 0.0}, "lowest_empty_state_shares": {"Si": 0.01, "O": 0.33, "Hf": 0.09, "Mg": 0.0, "Nb": 0.56}, "threshold_shift_V": 0.406, "largest_force_left_eV_per_angstrom": 0.094, "dopants": {"Mg": {"effective_coordination_number": 3.81, "oxygen_bond_angstrom": 2.014, "share_of_its_oxygens_on_Si": 0.75, "share_of_its_oxygens_on_Hf": 0.25}, "Nb": {"effective_coordination_number": 4.53, "oxygen_bond_angstrom": 1.926, "share_of_its_oxygens_on_Si": 0.25, "share_of_its_oxygens_on_Hf": 0.65}}, "Si_O_Si_bridges": 37, "oxygens_on_one_Si": 22, "O_O_bonds": 0}, "structure_from_the_learned_potentials": {"cell_angstrom": [10.5, 10.5, 29.0], "elements": "Si Si Si O Si O Si O O O O Si Si Si Si O O Si O Si Si O O Si O Si O O Si O O Si O Si O Si Si O Si Si Si O O O O O O O O Si O O O O Si O O O O O O O O O O O O O O O O O O Hf Hf O O O O O O O O O Hf O O O O O O O O Hf O O O Hf O Hf O O Hf O Hf Hf Hf O O O Hf O O Hf Hf O O Hf O O Hf Hf O O O Hf Hf O O Hf Hf O Hf O O O O Hf Hf O O Hf O O O O O O O O Mg Nb Nb Mg O O Mg Nb O Nb O O O O O Mg", "tags": "1011110001110111010111011010011010000100011100000101010010010000010101112111121121112221222121112212112211222222221122221121211112112121121212211111111111111111111111", "positions_angstrom": [[2.596, 6.318, 11.459], [4.583, 10.281, 6.278], [7.171, 7.019, 11.105], [8.835, 0.536, 12.948], [0.811, 8.865, 11.915], [8.219, 4.029, 10.246], [7.96, 3.932, 8.664], [3.571, 0.845, 5.52], [2.392, 4.998, 7.782], [3.932, 4.251, 15.108], [6.079, 6.825, 9.873], [6.631, 6.3, 16.339], [2.43, 1.911, 6.037], [9.273, 9.854, 13.94], [4.683, 2.738, 10.692], [2.882, 0.824, 10.016], [4.439, 0.126, 7.881], [1.751, 3.52, 11.969], [9.932, 1.533, 7.537], [2.476, 8.42, 16.108], [7.195, 4.146, 11.507], [3.807, 6.059, 12.506], [4.771, 2.489, 9.059], [5.959, 5.031, 18.83], [2.821, 7.919, 17.676], [3.667, 1.329, 8.683], [3.102, 6.438, 9.923], [2.744, 3.464, 5.609], [8.448, 7.494, 6.835], [3.416, 9.498, 15.43], [1.547, 10.317, 11.874], [3.612, 7.319, 6.565], [1.567, 5.054, 11.548], [7.721, 10.218, 6.097], [0.664, 5.128, 5.917], [2.115, 6.365, 8.614], [6.062, 6.389, 8.304], [7.618, 2.953, 12.49], [2.249, 4.91, 6.158], [8.604, 1.15, 8.39], [9.87, 1.815, 5.933], [3.214, 3.035, 11.419], [0.042, 8.762, 10.464], [8.688, 6.948, 10.45], [9.361, 3.34, 5.596], [0.924, 1.578, 5.468], [7.606, 2.42, 8.205], [9.434, 7.773, 8.113], [8.337, 8.736, 5.795], [9.93, 7.486, 9.602], [4.711, 6.505, 7.444], [5.654, 3.943, 11.026], [7.852, 10.403, 7.709], [10.294, 6.867, 18.199], [9.651, 4.77, 6.339], [9.295, 4.494, 7.912], [0.652, 6.448, 9.316], [6.132, 10.405, 5.752], [3.072, 6.178, 5.509], [7.483, 8.669, 19.69], [4.128, 8.732, 5.979], [7.008, 7.414, 7.529], [8.808, 6.131, 6.005], [6.715, 4.896, 8.293], [2.352, 7.602, 7.575], [10.406, 8.915, 13.254], [8.712, 0.802, 5.353], [1.798, 7.609, 12.002], [2.51, 1.845, 7.664], [9.187, 0.918, 9.856], [6.874, 8.284, 11.98], [0.53, 2.542, 11.613], [8.651, 1.611, 23.573], [0.445, 4.885, 18.184], [0.224, 0.76, 16.987], [6.381, 2.013, 16.287], [1.691, 1.749, 16.046], [8.621, 3.362, 21.619], [6.027, 9.365, 15.943], [1.545, 0.109, 18.509], [0.967, 8.597, 23.647], [1.221, 3.078, 18.733], [2.202, 5.416, 19.183], [9.763, 4.973, 19.977], [4.776, 5.1, 22.103], [8.655, 8.604, 23.583], [8.618, 10.351, 21.627], [4.352, 0.307, 17.698], [5.896, 3.353, 21.807], [3.406, 1.604, 23.585], [8.624, 6.862, 21.617], [1.281, 4.586, 16.308], [0.651, 6.856, 21.817], [3.026, 3.461, 19.42], [4.256, 1.576, 19.961], [9.899, 8.665, 20.066], [3.407, 8.595, 23.573], [7.365, 6.853, 23.199], [2.08, 8.476, 19.987], [10.031, 5.108, 22.104], [7.265, 4.89, 15.872], [5.989, 0.221, 13.833], [7.36, 3.357, 23.199], [3.372, 6.833, 21.625], [8.646, 7.004, 19.51], [0.749, 8.642, 18.499], [10.031, 8.603, 22.116], [3.366, 10.356, 21.628], [3.367, 3.344, 21.619], [3.405, 5.091, 23.579], [10.032, 1.605, 22.111], [0.964, 1.606, 23.641], [0.962, 5.105, 23.637], [7.363, 10.355, 23.207], [4.064, 6.094, 14.418], [4.612, 8.646, 19.909], [0.644, 3.355, 21.821], [2.116, 10.351, 23.216], [6.216, 8.601, 23.631], [0.645, 10.352, 21.833], [5.693, 1.691, 18.297], [3.401, 7.061, 19.488], [6.21, 5.104, 23.628], [6.665, 3.588, 18.525], [8.652, 5.112, 23.57], [8.644, 3.093, 19.472], [7.874, 9.297, 16.481], [9.089, 2.911, 14.865], [9.698, 1.462, 20.002], [2.115, 6.847, 23.21], [3.371, 10.239, 19.406], [7.096, 0.057, 17.974], [4.775, 1.605, 22.109], [7.192, 1.547, 19.832], [6.213, 1.61, 23.632], [9.089, 1.904, 17.489], [3.499, 1.221, 13.853], [4.783, 8.599, 22.106], [4.842, 0.378, 15.397], [5.89, 10.354, 21.822], [9.068, 4.251, 17.68], [2.115, 3.351, 23.208], [5.897, 6.849, 21.808], [5.167, 1.354, 11.428], [2.587, 7.063, 15.212], [4.65, 5.1, 19.846], [4.126, 9.29, 12.475], [9.474, 9.783, 17.959], [5.807, 6.87, 15.03], [5.511, 5.918, 17.525], [6.952, 1.068, 12.422], [2.264, 3.389, 15.364], [3.501, 0.373, 12.171], [0.566, 0.934, 10.402], [9.569, 0.036, 15.441], [0.997, 9.053, 16.43], [6.309, 8.747, 13.731], [8.273, 10.355, 19.534], [7.695, 7.333, 17.043], [8.033, 3.155, 16.263], [7.193, 5.66, 12.064], [4.113, 3.123, 17.878], [1.637, 3.556, 13.63], [7.146, 5.753, 19.598], [8.139, 8.829, 14.494], [9.457, 2.406, 12.91]]}, "structure_after_r2SCAN": {"cell_angstrom": [10.5, 10.5, 29.0], "elements": "Si Si Si O Si O Si O O O O Si Si Si Si O O Si O Si Si O O Si O Si O O Si O O Si O Si O Si Si O Si Si Si O O O O O O O O Si O O O O Si O O O O O O O O O O O O O O O O O O Hf Hf O O O O O O O O O Hf O O O O O O O O Hf O O O Hf O Hf O O Hf O Hf Hf Hf O O O Hf O O Hf Hf O O Hf O O Hf Hf O O O Hf Hf O O Hf Hf O Hf O O O O Hf Hf O O Hf O O O O O O O O Mg Nb Nb Mg O O Mg Nb O Nb O O O O O Mg", "tags": "1011110001110111010111011010011010000100011100000101010010010000010101112111121121112221222121112212112211222222221122221121211112112121121212211111111111111111111111", "positions_angstrom": [[2.703, 6.294, 11.427], [4.583, 10.281, 6.278], [7.21, 6.969, 11.082], [8.963, 0.388, 12.873], [0.932, 8.85, 11.831], [8.253, 4.025, 10.236], [7.96, 3.932, 8.664], [3.571, 0.845, 5.52], [2.392, 4.998, 7.782], [4.088, 3.84, 14.778], [6.099, 6.787, 9.877], [6.844, 5.91, 16.198], [2.43, 1.911, 6.037], [9.424, 9.7, 13.852], [4.734, 2.745, 10.675], [2.89, 0.787, 9.996], [4.439, 0.126, 7.881], [1.735, 3.475, 11.78], [9.932, 1.533, 7.537], [2.779, 8.139, 15.937], [7.262, 4.098, 11.517], [3.947, 6.014, 12.421], [4.771, 2.489, 9.059], [6.273, 4.569, 18.66], [3.208, 7.711, 17.515], [3.667, 1.329, 8.683], [3.15, 6.377, 9.877], [2.744, 3.464, 5.609], [8.448, 7.494, 6.835], [3.677, 9.188, 15.157], [1.561, 10.358, 11.841], [3.612, 7.319, 6.565], [1.635, 5.064, 11.601], [7.721, 10.218, 6.097], [0.664, 5.128, 5.917], [2.115, 6.365, 8.614], [6.062, 6.389, 8.304], [7.701, 2.849, 12.43], [2.249, 4.91, 6.158], [8.604, 1.15, 8.39], [9.87, 1.815, 5.933], [3.246, 3.029, 11.34], [0.122, 8.765, 10.399], [8.733, 6.932, 10.455], [9.361, 3.34, 5.596], [0.924, 1.578, 5.468], [7.606, 2.42, 8.205], [9.434, 7.773, 8.113], [8.337, 8.736, 5.795], [9.952, 7.476, 9.588], [4.711, 6.505, 7.444], [5.71, 3.926, 11.054], [7.852, 10.403, 7.709], [10.652, 6.419, 17.967], [9.651, 4.77, 6.339], [9.295, 4.494, 7.912], [0.664, 6.428, 9.324], [6.132, 10.405, 5.752], [3.072, 6.178, 5.509], [7.839, 8.188, 19.551], [4.128, 8.732, 5.979], [7.008, 7.414, 7.529], [8.808, 6.131, 6.005], [6.715, 4.896, 8.293], [2.352, 7.602, 7.575], [10.571, 8.78, 13.179], [8.712, 0.802, 5.353], [1.964, 7.637, 11.898], [2.51, 1.845, 7.664], [9.15, 0.876, 9.862], [6.893, 8.258, 11.91], [0.53, 2.572, 11.245], [9.012, 1.112, 23.378], [0.818, 4.442, 17.856], [0.492, 0.4, 16.956], [6.665, 1.594, 16.16], [1.88, 1.313, 15.917], [8.981, 2.863, 21.423], [6.27, 9.084, 15.737], [1.845, -0.326, 18.433], [1.327, 8.098, 23.451], [1.499, 2.635, 18.539], [2.588, 4.961, 18.856], [10.116, 4.524, 19.772], [5.136, 4.6, 21.908], [9.015, 8.105, 23.387], [8.979, 9.852, 21.431], [4.645, -0.09, 17.516], [6.256, 2.854, 21.611], [3.766, 1.105, 23.39], [8.984, 6.363, 21.422], [1.628, 4.035, 16.052], [1.011, 6.357, 21.622], [3.332, 3.004, 19.224], [4.602, 1.073, 19.786], [10.251, 8.165, 19.877], [3.767, 8.096, 23.378], [7.725, 6.354, 23.004], [2.408, 7.942, 19.806], [10.391, 4.609, 21.909], [7.484, 4.501, 15.738], [6.065, 0.049, 13.66], [7.72, 2.858, 23.004], [3.732, 6.334, 21.43], [9.025, 6.489, 19.32], [1.074, 8.203, 18.316], [10.392, 8.104, 21.921], [3.726, 9.857, 21.433], [3.727, 2.845, 21.424], [3.765, 4.592, 23.384], [10.392, 1.106, 21.916], [1.325, 1.107, 23.446], [1.322, 4.606, 23.442], [7.723, 9.856, 23.012], [4.258, 5.728, 14.301], [4.965, 8.163, 19.722], [1.004, 2.856, 21.625], [2.476, 9.852, 23.021], [6.576, 8.102, 23.435], [1.005, 9.854, 21.638], [6.038, 1.244, 18.185], [3.761, 6.599, 19.274], [6.57, 4.605, 23.433], [7.017, 3.141, 18.364], [9.012, 4.613, 23.375], [9.03, 2.636, 19.265], [8.112, 8.921, 16.335], [9.324, 2.593, 14.714], [10.059, 0.96, 19.792], [2.475, 6.348, 23.015], [3.703, 9.739, 19.194], [7.35, -0.42, 17.862], [5.135, 1.106, 21.914], [7.547, 1.097, 19.702], [6.573, 1.111, 23.437], [9.303, 1.518, 17.394], [3.568, 1.209, 13.878], [5.143, 8.1, 21.911], [5.065, 0.124, 15.301], [6.251, 9.855, 21.627], [9.402, 3.863, 17.468], [2.476, 2.852, 23.012], [6.257, 6.35, 21.613], [5.203, 1.348, 11.387], [2.834, 6.714, 15.151], [4.989, 4.597, 19.698], [4.118, 9.312, 12.181], [9.758, 9.332, 17.799], [5.98, 6.498, 14.938], [5.749, 5.493, 17.402], [7.07, 0.906, 12.27], [2.497, 2.809, 14.953], [3.525, 0.394, 12.076], [0.588, 0.864, 10.239], [9.752, -0.24, 15.379], [1.296, 8.744, 16.28], [6.473, 8.577, 13.703], [8.588, 9.877, 19.39], [7.923, 6.952, 16.84], [8.286, 2.786, 16.12], [7.256, 5.62, 12.069], [4.48, 2.684, 17.75], [1.543, 3.179, 13.402], [7.458, 5.338, 19.376], [8.328, 8.599, 14.325], [9.578, 2.27, 12.719]]}, "run_times": ["melt and quench of 2 cells with the learned potential PET-MAD, 64 runs (166 atoms): 3,460 to 5,289 s each on 4 vCPUs (AMD EPYC).", "r²SCAN relaxation, 128 runs (166 atoms): 103 to 1,461 s each on 16 vCPUs (AMD EPYC, Intel Xeon).", "HSE06 single point, 4 runs (166 atoms): 423 to 511 s each on 16 vCPUs (AMD EPYC)."]}